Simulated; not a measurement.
{"formula": "Cs5P5Se12", "space_group": "P-4", "property": "the gap in a hybrid made for molecules, with unscreened exchange at long range", "method": {"name": "a long-range corrected hybrid, starting from the crystal as relaxed in r²SCAN+rVV10", "program": "dft", "settings": {"hybrid": "LC-wPBE"}, "run_in": "LC-ωPBE", "as_run": ["The DFT code calculated the crystal as relaxed in r²SCAN+rVV10, with no atom moved, in LC-ωPBE, which has no exact exchange at short range and 100% at long range, on PBE."], "in_general": "CAM-B3LYP (Yanai et al., 2004) and LC-ωPBE (Vydrov and Scuseria, 2006) lack a crystal's screening. Spin–orbit coupling and zero-point motion are left out. Allowing for those, in our tests CAM-B3LYP's gaps were 1 to 3 eV too wide in semiconductors and main-group oxides, and LC-ωPBE's 4 to 5, reaching 5 and 7 with partly filled d shells. CAM-B3LYP was within about 1 eV in alkali halides and alkaline-earth fluorides. The DFT code gives the levels and the moments. Our own scripts find the band edges, taking levels between the k-mesh's points from a like hybrid of shorter range."}, "notes": ["The DFT code calculated the crystal as relaxed in r²SCAN+rVV10, with no atom moved, in LC-ωPBE, which has no exact exchange at short range and 100% at long range, on PBE."], "values": {"band_gap_by_LC-ωPBE_in_eV": 6.61}, "structure": {"cell": {"a": 13.877, "c": 7.524}, "sites": [["Cs", "2e", 0, 0, 0.2478], ["Cs", "4h", 0.0334, 0.3239, 0.2541], ["Cs", "4h", 0.3141, 0.3455, 0.7299], ["P", "2g", 0, 0.5, 0.7555], ["P", "4h", 0.1132, 0.7444, 0.7469], ["P", "4h", 0.2016, 0.6066, 0.7328], ["Se", "4h", 0.0352, 0.314, 0.7487], ["Se", "4h", 0.1301, 0.5209, 0.9577], ["Se", "4h", 0.1487, 0.8231, 0.5071], ["Se", "4h", 0.151, 0.816, 0.9925], ["Se", "4h", 0.1629, 0.5335, 0.4888], ["Se", "4h", 0.3508, 0.6292, 0.782]], "relaxed_in": "r²SCAN+rVV10", "starting_structure": "a measured one from the Crystallography Open Database"}, "notes_on_the_results": {"notes": ["Band gap (LC-ωPBE): 6.61 eV, indirect, from Γ to M. The least direct gap is 6.88 eV, at M. r²SCAN+rVV10's own gap is 1.72 eV, and its least direct gap is 1.86 eV."]}, "run_times": {"this_calculation": ["LC-ωPBE single point (44 atoms, 4 k-points): 11 min on 32 vCPUs (Intel Xeon).", "The DFT code, double-range-separated hybrid single point with band energies (44 atoms, 4 k-points, bands at 4 k-points): 17 min on 32 vCPUs (AMD EPYC).", "Together these used 15 vCPU-hours."]}}